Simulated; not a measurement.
{"material": "A free film of antipolar orthorhombic (Pbca) HfO2 with (001) faces, 6 layers of cations thick, at its crystal's own lattice, bare, doped with 1 × (1 Si for Hf) in the cell", "series": ["A free film of HfO2, 6 layers of cations thick, with 4 in each, at its crystal's own lattice, doped with 1 × (1 Si for Hf) in the cell. What changes is the phase and its face.", "A free film of a compound in the phase antipolar orthorhombic (Pbca) with (001) faces, 6 layers of cations thick, at its crystal's own lattice, bare, doped with 1 × (1 Si for the host's cation) in the cell. What changes is the compound.", "A free film of antipolar orthorhombic (Pbca) HfO2 with (001) faces, 6 layers of cations thick, at its crystal's own lattice, bare, doped with 1 × (a dopant's neutral group) in the cell. What changes is the dopant."], "method": "Plane-wave PAW DFT in VASP 6.6.1, with static nuclei and a 600 eV cutoff, on a neutral periodic film of Hf23SiO48 with 14 Å of vacuum and a dipole correction. It was cut from the crystal's r²SCAN+rVV10 structure (indexed on a cell of 9.976, 5.215 and 5.042 Å at 90.0°, 90.0° and 90.0°), with a face of 5.215 × 9.976 Å at 90.0°. Energies are on a 2×1 k-mesh that is shifted off Γ. Levels are on a 2×2 one with Γ, which can miss a band's edge, and so are HSE06's energies, as differences from r²SCAN+rVV10's. One-shot HSE06 is HSE06's energy and levels on r²SCAN+rVV10's orbitals, without self-consistency. There is no vibrational energy, substrate or electrode. The cell has 24 cation sites, 4 in each layer, so the dopants aren't dilute. At each depth the learned potential PET-MAD, with an electrostatic term of ours, searched their sites and surroundings, from the undoped film's r²SCAN+rVV10 structure. Both faces are grooved, as each outer plane has only half of its cations, in ridges. The layers here are equal groups of cations in order of height, so the top one is the ridge and half of the plane under it, and the second has the rest of that plane and half of the next. The middle has that one's other half, so a dopant there can lie as near a face as one in the second layer. Depths count from halfway up the ridge. The dopants stay in the named layers of cations, or for an anion beside them, and anything that only balances their charge may lie about a layer further. The middle is only 2 layers under a face's, so it isn't the bulk. It is both central layers, which dopants may share, so the sign of the vacuum's step there can depend on which the search took. r²SCAN+rVV10 relaxed the lowest few, with every atom free and steps from PET-MAD, and the other functionals' values are single points on the lowest that keeps the phase, or failing that the lowest. For the solution energy the undoped film takes up 1 cation of α-cristobalite and gives off 1 cation of monoclinic HfO2. By our own mark, a doped film keeps its phase if the bonds of the half of its cations that lie furthest from the dopants are, as vectors, within 0.16 Å of the undoped film's on average.", "known_errors": ["r²SCAN+rVV10's segregation energies, against 4 estimated from annealed surfaces (Y in ZrO2 and Al2O3, Ca in MgO and Mg in Al2O3): 143% off on average (our mark is 50%), and 3 are too large in size; 4 of 4 have the right sign. This missed our marks. Their trends across dopants, and the solution energies, are unchecked.", "The crystals' ionisation energies in HSE06, one-shot or self-consistent, against 9 from photoemission on oxides and GaN: 7% off on average (our mark is 10%), and 3 are too large in size; the changes between them are 71% off (mark 50%), and 24 of 27 go the right way. This missed our marks.", "A search with twice the effort, from another seed, found a lower form, by over 0.05 eV a cell, in 3 of 35 of the dopants' depths that keep their phase. The largest gain was 1.05 eV a cell, or 70% of their mean solution energy.", "In PBEsol, Quantum ESPRESSO's energies for each area differ from VASP's by 1.1% on average, in 82 of our bare films.", "On average over the 348 of our bare HfO2 films that had both, one-shot HSE06 differs from self-consistent HSE06 by 0.3% in the energy for each area, +0.05 eV (+0.6%) in the ionisation energy and +0.13 eV (+2.5%) in the gap.", "Another code, our DFT code, with its own PAW files, puts the polar, antipolar and tetragonal crystals' r²SCAN+rVV10 energies over the monoclinic's within 2.1 meV per cation of VASP's, and within 3.5%.", "A dopant's own empty level may be further off. One-shot gaps are wider than self-consistent ones by 10% in TiO2, 32% in CeO2, and within 5% of them in our other compounds that had both.", "A doped film often has several nearly tied forms, and which is lowest can change the vacuum's step by 1 eV, or as much as its whole size."], "doubts": ["Some of these results are doubtful; see the notes after them."], "thickness_at_the_crystal's_density_nm": 1.51, "segregation_energy_eV_per_Si": {"about": "The film's energy with the dopants there, over that with them in its middle.", "in the top layer": {"r²SCAN+rVV10": -2.612, "r²SCAN": -2.417, "PBEsol": -2.352, "LDA": -2.669, "one-shot HSE06": -2.308, "methods_agree_on_the_sign": "yes"}, "in the second layer": {"r²SCAN+rVV10": -1.604, "r²SCAN": -1.418, "PBEsol": -1.541, "LDA": -1.841, "one-shot HSE06": -1.386, "methods_agree_on_the_sign": "yes"}}, "about_the_edges": "Against the vacuum beside each face. The film's own edges are its last filled and first empty levels, wherever in the film they lie.", "the_undoped_film's_own_edges_eV": {"r²SCAN+rVV10": {"top": {"ionisation_energy": 7.08, "electron_affinity": 3.06}, "bottom": {"ionisation_energy": 7.08, "electron_affinity": 3.06}, "gap": 4.03}, "one-shot HSE06": {"top": {"ionisation_energy": 7.84, "electron_affinity": 2.62}, "bottom": {"ionisation_energy": 7.84, "electron_affinity": 2.62}, "gap": 5.22}}, "about_the_sites": "Coordinations are Hoppe's effective ones, with their weighted bond lengths, and charges are Bader's.", "with_the_dopants": {"in the top layer": {"search": "PET-MAD relaxed 176 starts, of which 0 left the phase, and r²SCAN+rVV10 relaxed 1. Of PET-MAD's starts, 2 came from the forms that like dopants or hosts take.", "r²SCAN+rVV10_change_in_the_bonds_far_from_them_A": 0.01, "that_change_in_each_layer_from_the_top_A": [0.37, 0.19, 0.05, 0.02, 0.01, 0.0], "solution_energy_eV_per_Si": {"r²SCAN+rVV10": -0.431, "r²SCAN": -0.197, "PBEsol": -0.349, "LDA": -0.626, "one-shot HSE06": -0.031, "methods_agree_on_the_sign": "yes"}, "change_from_the_undoped_film_in_the_top's_vacuum_over_the_bottom's_eV": {"r²SCAN+rVV10": -1.34, "r²SCAN": -1.34, "PBEsol": -1.23, "LDA": -1.23}, "the_film's_own_edges_eV": {"r²SCAN+rVV10": {"top": {"ionisation_energy": 5.75, "electron_affinity": 1.79}, "bottom": {"ionisation_energy": 7.09, "electron_affinity": 3.13}, "gap": 3.95}, "one-shot HSE06": {"top": {"ionisation_energy": 6.5, "electron_affinity": 1.48}, "bottom": {"ionisation_energy": 7.84, "electron_affinity": 2.82}, "gap": 5.02}}, "r²SCAN+rVV10_sites": [{"what": "Si", "depth_under_the_top_layer_A": -0.75, "coordination": 4.9, "bond_A": 1.728, "bader_charge_e": 3.21}]}, "in the second layer": {"search": "PET-MAD relaxed 195 starts, of which 0 left the phase, and r²SCAN+rVV10 relaxed 3. Of PET-MAD's starts, 2 came from the forms that like dopants or hosts take. The others ended +0.29 and +0.38 eV from this one.", "r²SCAN+rVV10_change_in_the_bonds_far_from_them_A": 0.02, "that_change_in_each_layer_from_the_top_A": [0.67, 0.41, 0.12, 0.05, 0.02, 0.01], "solution_energy_eV_per_Si": {"r²SCAN+rVV10": 0.576, "r²SCAN": 0.802, "PBEsol": 0.463, "LDA": 0.202, "one-shot HSE06": 0.891, "methods_agree_on_the_sign": "yes"}, "change_from_the_undoped_film_in_the_top's_vacuum_over_the_bottom's_eV": {"r²SCAN+rVV10": -0.34, "r²SCAN": -0.34, "PBEsol": -0.3, "LDA": -0.29}, "the_film's_own_edges_eV": {"r²SCAN+rVV10": {"top": {"ionisation_energy": 6.75, "electron_affinity": 2.71}, "bottom": {"ionisation_energy": 7.09, "electron_affinity": 3.05}, "gap": 4.04}, "one-shot HSE06": {"top": {"ionisation_energy": 7.5, "electron_affinity": 2.27}, "bottom": {"ionisation_energy": 7.85, "electron_affinity": 2.61}, "gap": 5.24}}, "r²SCAN+rVV10_sites": [{"what": "Si", "depth_under_the_top_layer_A": 1.47, "coordination": 5.6, "bond_A": 1.782, "bader_charge_e": 3.24}]}, "in the middle": {"search": "PET-MAD relaxed 192 starts, of which 1 left the phase, and r²SCAN+rVV10 relaxed 3. Of PET-MAD's starts, 5 came from the forms that like dopants or hosts take. The others ended +0.01 and +0.06 eV from this one.", "r²SCAN+rVV10_change_in_the_bonds_far_from_them_A": 0.03, "that_change_in_each_layer_from_the_top_A": [0.08, 0.18, 0.31, 0.09, 0.03, 0.01], "solution_energy_eV_per_Si": {"r²SCAN+rVV10": 2.181, "r²SCAN": 2.22, "PBEsol": 2.004, "LDA": 2.043, "one-shot HSE06": 2.277, "methods_agree_on_the_sign": "yes"}, "change_from_the_undoped_film_in_the_top's_vacuum_over_the_bottom's_eV": {"r²SCAN+rVV10": 0.08, "r²SCAN": 0.08, "PBEsol": 0.08, "LDA": 0.09}, "the_film's_own_edges_eV": {"r²SCAN+rVV10": {"top": {"ionisation_energy": 7.17, "electron_affinity": 3.13}, "bottom": {"ionisation_energy": 7.09, "electron_affinity": 3.05}, "gap": 4.04}, "one-shot HSE06": {"top": {"ionisation_energy": 7.93, "electron_affinity": 2.69}, "bottom": {"ionisation_energy": 7.84, "electron_affinity": 2.61}, "gap": 5.24}}, "r²SCAN+rVV10_sites": [{"what": "Si", "depth_under_the_top_layer_A": 4.14, "coordination": 4.0, "bond_A": 1.672, "bader_charge_e": 3.18}]}}, "r²SCAN+rVV10_structure_with_the_dopants_in_the_top_layer": {"cell_A": [[5.215, 0.0, 0.0], [0.0, 9.976, 0.0], [0.0, 0.0, 29.6]], "fractional_positions": {"O": "0.3720 0.7430 0.7634; 0.8255 0.8081 0.7599; 0.2398 0.4812 0.7249; 0.7187 0.0144 0.7241; 0.7548 0.5251 0.7241; 0.2765 0.9648 0.7241; 0.1153 0.7077 0.6876; 0.6072 0.7967 0.6858; 0.1277 0.2088 0.6669; 0.6316 0.2929 0.6647; 0.2682 0.9791 0.6382; 0.7710 0.5238 0.6381; 0.2492 0.4738 0.6380; 0.7513 0.0282 0.6380; 0.9005 0.8013 0.6115; 0.3993 0.6985 0.6106; 0.3881 0.2078 0.5779; 0.8883 0.2922 0.5772; 0.2497 0.9770 0.5538; 0.7504 0.5230 0.5537; 0.7719 0.0248 0.5532; 0.2728 0.4750 0.5531; 0.6301 0.7933 0.5297; 0.1293 0.7066 0.5292; 0.1345 0.2090 0.4919; 0.6341 0.2909 0.4918; 0.2723 0.9763 0.4690; 0.7722 0.5239 0.4690; 0.7491 0.0235 0.4682; 0.2494 0.4767 0.4681; 0.8860 0.7920 0.4454; 0.3863 0.7083 0.4453; 0.8897 0.2949 0.4062; 0.3896 0.2053 0.4062; 0.2446 0.9746 0.3845; 0.7447 0.5256 0.3845; 0.7717 0.0234 0.3833; 0.2716 0.4768 0.3833; 0.1195 0.7081 0.3587; 0.6195 0.7923 0.3586; 0.6992 0.2557 0.3197; 0.1993 0.2446 0.3197; 0.2164 0.9864 0.2990; 0.7163 0.5138 0.2990; 0.7368 0.0026 0.2958; 0.2367 0.4978 0.2958; 0.8016 0.2957 0.2367; 0.3016 0.2046 0.2366", "Hf": "0.0412 0.6488 0.7506; 0.9772 0.9000 0.6821; 0.9772 0.3945 0.6811; 0.4769 0.5999 0.6809; 0.4759 0.1107 0.6794; 0.5466 0.3848 0.5965; 0.0439 0.1151 0.5963; 0.5477 0.8784 0.5953; 0.0468 0.6220 0.5945; 0.4766 0.1129 0.5121; 0.9769 0.3870 0.5119; 0.4758 0.6146 0.5101; 0.9753 0.8857 0.5101; 0.0465 0.1215 0.4273; 0.5464 0.3787 0.4273; 0.0441 0.6164 0.4253; 0.5440 0.8839 0.4253; 0.4693 0.6096 0.3412; 0.9693 0.8907 0.3412; 0.4719 0.0898 0.3384; 0.9719 0.4105 0.3384; 0.4852 0.3474 0.2690; 0.9852 0.1529 0.2690", "Si": "0.5403 0.8651 0.7377"}}, "notes_on_the_results": {"doubts": ["With the host's own atoms put back, the film with the dopants in the second layer relaxes in PET-MAD to 1.20 eV over the undoped film, so its values probably include a lasting rearrangement of the host."]}, "run_times": ["a crystal's r²SCAN+rVV10 relaxation in VASP, with steps from PET-MAD, 2 runs (12 to 24 atoms): 473 to 482 s each on 16 vCPUs (AMD EPYC).", "a search of the faces with the learned potential PET-MAD, 2 runs (72 atoms): 271 to 755 s each on 16 vCPUs (AMD EPYC, Intel Xeon).", "a film's r²SCAN+rVV10 relaxation in VASP, with steps from PET-MAD, 11 runs (72 atoms): 733 to 2,127 s each on 16 vCPUs (AMD EPYC, Intel Xeon).", "a search of the dopants' sites with the learned potential PET-MAD, 6 runs (72 atoms): 92 to 234 s each on 32 vCPUs (AMD EPYC, Intel Xeon).", "a search of the dopants' sites with the learned potential PET-MAD, 4 runs (72 atoms): 52 to 90 s each on 8 vCPUs (AMD EPYC, Intel Xeon).", "a film's single points in VASP, in r²SCAN+rVV10, r²SCAN, PBEsol and the LDA, with Bader's charges by critic2, 4 runs (72 atoms): 1,375 to 2,453 s each on 16 vCPUs (AMD EPYC, Intel Xeon).", "a film's one-shot HSE06 single point in VASP, after one in r²SCAN+rVV10, 4 runs (72 atoms): 980 to 1,732 s each on 32 vCPUs (AMD EPYC).", "a crystal's single points in VASP, in r²SCAN+rVV10, r²SCAN, PBEsol and the LDA, with Bader's charges by critic2, 2 runs (12 to 24 atoms): 203 to 298 s each on 8 vCPUs (AMD EPYC).", "a crystal's one-shot HSE06 single point in VASP, after one in r²SCAN+rVV10 (24 atoms): 265 s on 16 vCPUs (Intel Xeon).", "a crystal's r²SCAN+rVV10 relaxation in VASP, with steps from PET-MAD (12 atoms): 447 s on 8 vCPUs (AMD EPYC).", "a crystal's one-shot HSE06 single point in VASP, after one in r²SCAN+rVV10, 2 runs (12 atoms): 104 to 135 s each on 8 vCPUs (AMD EPYC).", "a crystal's single points in VASP, in r²SCAN+rVV10, r²SCAN, PBEsol and the LDA, with Bader's charges by critic2 (12 atoms): 176 s on 16 vCPUs (AMD EPYC)."]}